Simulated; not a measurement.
{"formula": "RbBr", "space_group": "Fm-3m", "property": "Seebeck coefficient against doping and temperature", "of": {"carriers": "electrons"}, "method": {"name": "Boltzmann equation at a constant relaxation time, on HSE06's bands with spin–orbit coupling, as our own script fitted them to its levels and r²SCAN's", "program": "The DFT code and BoltzTraP2 26.3.1", "known_error": "In our only tests with gaps over 1 eV in r²SCAN, on three oxides and TiCoSb, whose gaps reach 2.2 eV, it fell short of all 14 measured coefficients, typically by a third."}, "notes": ["BoltzTraP2 interpolated the bands from 53 k-points that symmetry leaves distinct, and misses further points near the edges by about 1 meV.", "Each mass is that of one parabolic band with as many electrons and the same conductivity or Seebeck coefficient.", "While one sign of carrier conducts, the coefficient depends on how the relaxation time changes with energy, and not on its length. The second set of values has scattering in proportion to the density of states, which in doped crystals missed measurements by more, nearly always falling short, and sometimes had the wrong sign.", "The highest power factor is sought among the dopings of 10¹⁷ to 10²¹ per cm³ that give the coefficient the carriers' own sign, and leave the Fermi level within 0.5 eV of the gap.", "Doping only moves the Fermi level in the static crystal's bands, which is crude at 10²¹ per cm³. Phonon drag and polarons are left out, and whether the crystal can be so doped or so heated isn't calculated.", "The remaining notes are on the crystal's structure and ground state.", "The gap of a halide in r²SCAN+rVV10 is typically 25 to 35% too narrow, by our tests."], "caution": "Some of these results are doubtful; see the notes after them.", "structure": {"cell": {"a": 6.847}, "sites": [["Rb", "4a", 0, 0, 0], ["Br", "4b", 0.5, 0.5, 0.5]], "relaxed_in": "r²SCAN+rVV10", "starting_structure": "a measured one from the Crystallography Open Database"}, "values": {"net_doping_per_cm3": [1e+18, 1e+19, 1e+20, 1e+21], "seebeck_coefficient_microvolt_per_K": {"300 K": [-367, -180, -53, null], "600 K": [-458, -263, -100, null], "900 K": [-511, -315, -138, null]}, "seebeck_coefficient_with_scattering_by_density_of_states_microvolt_per_K": {"300 K": [-318, -140, -32, null], "600 K": [-408, -217, -66, null], "900 K": [-461, -266, -97, null]}, "conductivity_over_relaxation_time_1e18_per_ohm_m_s": {"300 K": [0.074, 0.73, 6.9, null], "600 K": [0.072, 0.71, 6.8, null], "900 K": [0.07, 0.7, 6.7, null]}, "fermi_level_above_the_conduction_band_bottom_eV": {"300 K": [-0.04, 0.03, 0.2, null], "600 K": [-0.14, -0.02, 0.19, null], "900 K": [-0.27, -0.08, 0.17, null]}, "conductivity_mass_in_electron_masses": {"300 K": [0.38, 0.38, 0.41, null], "600 K": [0.39, 0.39, 0.41, null], "900 K": [0.4, 0.41, 0.42, null]}, "seebeck_mass_in_electron_masses": {"300 K": [0.37, 0.38, 0.38, null], "600 K": [0.38, 0.38, 0.39, null], "900 K": [0.38, 0.38, 0.39, null]}, "highest_power_factor_over_relaxation_time_1e10_W_per_m_K2_s": {"300 K": 2.5, "600 K": 7.0, "900 K": 13}, "doping_at_that_power_factor_per_cm3": {"300 K": 2e+19, "600 K": 6e+19, "900 K": 1e+20}, "seebeck_coefficient_at_that_power_factor_microvolt_per_K": {"300 K": -130, "600 K": -132, "900 K": -136}, "gap_of_these_bands_eV": 5.36}, "ground_state": {"method": "r²SCAN+rVV10", "program": "dft", "energy_above_hull_meV_per_atom": 0, "magnetic_order": "none"}, "notes_on_the_results": {"notes": ["The bands are r²SCAN's, corrected by a fit to HSE06's own levels at 53 k-points. Near the edges the fit misses a point that is left out of it by about 1 meV, on average.", "The bands have a gap of 5.36 eV, against a gap of 4.82 eV in r²SCAN with spin–orbit coupling.", "Within 0.3 eV of their bottom, the conduction bands have minima at Γ (one valley).", "A null Seebeck coefficient at one doping is where the Fermi level would lie over 0.5 eV beyond the gap, which wasn't calculated."]}, "run_times": {"this_property": ["r²SCAN single point, 2 runs (2 atoms): 4 s (5×5×5 k-mesh) and 4 s (8×8×8 k-mesh) on 4 vCPUs (AMD EPYC).", "r²SCAN single point with band energies, 2 runs (2 atoms, 5×5×5 k-mesh): 4 s (bands at 47 k-points) and 4 s (bands at 2 k-points) on 4 vCPUs (AMD EPYC).", "r²SCAN+SOC single point with band energies, 5 runs (2 atoms, 5×5×5 k-mesh): from 5 s (bands at 10 k-points) to 8 s (bands at 38 k-points) on 4 vCPUs (AMD EPYC), summing to 31 s.", "Gaussian-process model of a hybrid's correction to the bands, 3 runs: 1 s each on 4 vCPUs (AMD EPYC), summing to 3 s.", "HSE06+SOC single point with band energies, 2 runs (2 atoms, 4×4×4 k-mesh, light settings): 12 s (bands at 17 k-points) and 14 s (bands at 28 k-points) on 16 vCPUs (AMD EPYC).", "BoltzTraP2, band interpolation and Boltzmann transport (2 atoms, 4 bands, 53 irreducible k-points): 6 s on 4 vCPUs (AMD EPYC).", "BoltzTraP2, band interpolation and search for valleys (2 atoms, 4 bands, 53 irreducible k-points): 3 s on 4 vCPUs (AMD EPYC).", "Together these used 11 vCPU-minutes."]}}